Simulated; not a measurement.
{"material": "monolayer PdS₂ on Co(0001)", "family": "contacts to monolayer semiconductors", "design": {"channel": "PdS2", "contact": "Co", "face": null}, "system": "monolayer PdS₂ on Co(0001)", "channel": "PdS₂", "contact": "Co", "contact_structure": "hcp", "contact_face": "(0001)", "method": "One unstrained sheet on a slab of the contact, relaxed in r²SCAN+rVV10 by our DFT code, with 0.1 eV of Gaussian smearing, from a structure that the learned potential PET-MAD had chosen and relaxed. The free sheet's HSE06 band edges, with spin–orbit shifts from r²SCAN in VASP, are placed by the electrostatic potential at the sheet's innermost atoms. The values are the cells' weighted mean.", "check_against_measurements": {"summary": "Against published spectra of 18 monolayers on clean conductors (such as those of Bruix et al.), hole barriers were 0.20 eV off (root mean square, and 0.64 at worst), and the change from one channel to another 0.13 eV off, while three monolayer transistors' electron barriers (Xing et al. and Liu et al.) were 0.16 to 0.63 eV under the calculated ones. The change from one contact to another is much less sure: in those spectra it was 0.23 eV off, no better than predicting no change (0.20), and in devices, mostly of thicker flakes that were calculated as one sheet, it was 0.34 eV off against 0.42, a gain that rests on one laboratory's series, with only 5 of 14 large calculated changes measured at half their size or more. One more measured contact gave no result, as its relaxation didn't settle. A later comparison, with one spectrum each of MoSSe, WSSe, PtTe₂, phosphorene, arsenene and PbI₂ (such as that of Sakano et al.), was worse: their hole barriers were 0.38 eV off (0.73 for phosphorene), and a change of channel 0.41 eV, against 0.73 for predicting none. Beyond those, only the dichalcogenides of Mo and W, PtSe₂, InSe and GaSe were compared. The other properties, the metallic compounds and most of the other contacts weren't.", "properties": {"electron barrier": {"bar": "missed, with an error of 0.23 eV in a change of contact in spectra, against 0.20 for predicting no change, though it met the bar in devices and, over all the spectra, for a change of channel", "least_change_taken_as_resolved": "0.45 eV"}, "hole barrier": {"bar": "missed, with an error of 0.23 eV in a change of contact in spectra, against 0.20 for predicting no change, though it met the bar in devices and, over all the spectra, for a change of channel", "least_change_taken_as_resolved": "0.45 eV"}}, "failed": {"a barrier's change between two contacts, against spectra": "an error in a change of 0.23 eV, against a bar of 0.40 and 0.20 for predicting no change, though it beat that against devices"}}, "limits": "This is an ideal, clean and static contact to an undoped sheet, unlike a metal that is evaporated straight onto one. The free sheet's edges are moved rigidly, which leaves out the contact's screening of the gap and the mixing of their states. Barriers read from transistors can be far lower. Only pure Fe, Co and Ni have spin, and no charge density wave is looked for, though a contact's free top layer can relax into one. The sheet can shift one thin slab's work function by up to about 0.3 eV.", "caution": "Some of these results are doubtful; see the notes after them.", "definitions": "The electron barrier is the sheet's conduction edge less the Fermi level, and the hole barrier the Fermi level less its valence edge. The spacing is between the two facing planes of atoms. The work of separation parts the two without letting either relax.", "free_sheet": {"structure": "pentagonal", "lattice_A": [5.407, 5.526], "ionisation_energy_eV": 6.224, "electron_affinity_eV": 3.987}, "values": {"electron_barrier_eV": 0.707, "hole_barrier_eV": 1.53, "work_function_of_slab_underside_eV": 5.116, "vacuum_level_change_on_adding_sheet_eV": 0.171, "rigid_work_of_separation_J_per_m2": 2.185, "spacing_between_outer_planes_A": 1.943}, "cells": [{"contact_thickness": "5 planes", "contact_strains": [0.035, -0.0449], "area_A2": 119.52, "weight": 0.5, "values": {"electron_barrier_eV": 0.702, "hole_barrier_eV": 1.535, "work_function_of_slab_underside_eV": 5.115, "vacuum_level_change_on_adding_sheet_eV": 0.167, "rigid_work_of_separation_J_per_m2": 2.18, "spacing_between_outer_planes_A": 1.937}, "largest_force_eV_per_A": 0.033, "structure_from_learned_potential": {"cell_A": [[10.814, 0.0, 0.0], [0.0, 11.052, 0.0], [0.0, 0.0, 25.454]], "symbols": ["S", "S", "Pd", "Pd", "S", "S", "S", "S", "Pd", "Pd", "S", "S", "S", "S", "Pd", "Pd", "S", "S", "S", "S", "Pd", "Pd", "S", "S", "Co", "Co", "Co", "Co", "Co", "Co", "Co", "Co", "Co", "Co", "Co", "Co", "Co", "Co", "Co", "Co", "Co", "Co", "Co", "Co", "Co", "Co", "Co", "Co", "Co", "Co", "Co", "Co", "Co", "Co", "Co", "Co", "Co", "Co", "Co", "Co", "Co", "Co", "Co", "Co", "Co", "Co", "Co", "Co", "Co", "Co", "Co", "Co", "Co", "Co", "Co", "Co", "Co", "Co", "Co", "Co", "Co", "Co", "Co", "Co", "Co", "Co", "Co", "Co", "Co", "Co", "Co", "Co", "Co", "Co", "Co", "Co", "Co", "Co", "Co", "Co", "Co", "Co", "Co", "Co", "Co", "Co", "Co", "Co", "Co", "Co", "Co", "Co", "Co", "Co", "Co", "Co", "Co", "Co", "Co", "Co", "Co", "Co", "Co", "Co", "Co", "Co", "Co", "Co", "Co", "Co", "Co", "Co", "Co", "Co", "Co", "Co", "Co", "Co", "Co"], "positions_A": [[8.413, 9.984, 18.009], [10.004, 12.739, 18.297], [10.549, 10.687, 17.452], [13.39, 13.403, 17.074], [11.258, 14.163, 16.429], [12.532, 11.243, 16.371], [8.643, 15.528, 17.981], [10.16, 18.345, 18.019], [10.71, 16.276, 17.105], [13.525, 18.986, 17.514], [11.364, 19.662, 16.904], [12.991, 17.039, 16.365], [14.226, 9.915, 18.454], [15.447, 12.628, 17.81], [15.947, 10.53, 17.023], [18.872, 13.418, 17.237], [16.694, 13.981, 16.493], [18.299, 11.252, 16.499], [13.956, 15.365, 18.146], [15.549, 18.184, 18.216], [16.002, 16.096, 17.356], [18.852, 18.927, 17.188], [16.565, 19.317, 16.336], [18.201, 16.751, 16.802], [0.032, -0.053, 14.767], [1.91, 1.408, 14.651], [1.457, 3.772, 14.669], [0.897, 6.188, 14.688], [0.434, 8.576, 14.784], [4.237, 0.426, 14.661], [3.763, 2.838, 14.657], [3.307, 5.247, 14.727], [2.806, 7.621, 14.746], [2.369, 10.029, 14.732], [6.075, 1.892, 14.671], [5.608, 4.285, 14.739], [5.192, 6.721, 14.775], [4.655, 9.117, 14.712], [8.52, 0.88, 14.746], [8.019, 3.293, 14.664], [7.565, 5.684, 14.722], [7.124, 8.134, 14.675], [6.582, 10.533, 14.721], [10.32, 2.36, 14.706], [9.848, 4.748, 14.648], [9.407, 7.147, 14.665], [8.99, 9.539, 14.668], [0.47, 1.281, 12.778], [2.351, 2.723, 12.778], [1.881, 5.126, 12.778], [1.41, 7.528, 12.778], [0.94, 9.931, 12.778], [4.702, 1.762, 12.778], [4.232, 4.165, 12.778], [3.761, 6.567, 12.778], [3.291, 8.97, 12.778], [2.821, 0.32, 12.778], [6.582, 3.204, 12.778], [6.112, 5.606, 12.778], [5.642, 8.009, 12.778], [5.172, 10.412, 12.778], [8.933, 2.242, 12.778], [8.463, 4.645, 12.778], [7.993, 7.048, 12.778], [7.523, 9.45, 12.778], [7.053, 0.801, 12.778], [10.814, 3.684, 12.778], [10.344, 6.087, 12.778], [9.874, 8.489, 12.778], [9.404, 10.892, 12.778], [0.0, 0.0, 10.838], [1.881, 1.442, 10.838], [1.41, 3.844, 10.838], [0.94, 6.247, 10.838], [0.47, 8.65, 10.838], [4.232, 0.48, 10.838], [3.761, 2.883, 10.838], [3.291, 5.286, 10.838], [2.821, 7.688, 10.838], [2.351, 10.091, 10.838], [6.112, 1.922, 10.838], [5.642, 4.325, 10.838], [5.172, 6.727, 10.838], [4.702, 9.13, 10.838], [8.463, 0.961, 10.838], [7.993, 3.364, 10.838], [7.523, 5.766, 10.838], [7.053, 8.169, 10.838], [6.582, 10.572, 10.838], [10.344, 2.403, 10.838], [9.874, 4.805, 10.838], [9.404, 7.208, 10.838], [8.933, 9.611, 10.838], [0.47, 1.281, 8.891], [2.351, 2.723, 8.891], [1.881, 5.126, 8.891], [1.41, 7.528, 8.891], [0.94, 9.931, 8.891], [4.702, 1.762, 8.891], [4.232, 4.165, 8.891], [3.761, 6.567, 8.891], [3.291, 8.97, 8.891], [2.821, 0.32, 8.891], [6.582, 3.204, 8.891], [6.112, 5.606, 8.891], [5.642, 8.009, 8.891], [5.172, 10.412, 8.891], [8.933, 2.242, 8.891], [8.463, 4.645, 8.891], [7.993, 7.048, 8.891], [7.523, 9.45, 8.891], [7.053, 0.801, 8.891], [10.814, 3.684, 8.891], [10.344, 6.087, 8.891], [9.874, 8.489, 8.891], [9.404, 10.892, 8.891], [0.0, 0.0, 7.0], [1.881, 1.442, 7.0], [1.41, 3.844, 7.0], [0.94, 6.247, 7.0], [0.47, 8.65, 7.0], [4.232, 0.48, 7.0], [3.761, 2.883, 7.0], [3.291, 5.286, 7.0], [2.821, 7.688, 7.0], [2.351, 10.091, 7.0], [6.112, 1.922, 7.0], [5.642, 4.325, 7.0], [5.172, 6.727, 7.0], [4.702, 9.13, 7.0], [8.463, 0.961, 7.0], [7.993, 3.364, 7.0], [7.523, 5.766, 7.0], [7.053, 8.169, 7.0], [6.582, 10.572, 7.0], [10.344, 2.403, 7.0], [9.874, 4.805, 7.0], [9.404, 7.208, 7.0], [8.933, 9.611, 7.0]]}, "structure_after_dft": {"cell_A": [[10.814, 0.0, 0.0], [0.0, 11.052, 0.0], [0.0, 0.0, 25.454]], "symbols": ["S", "S", "Pd", "Pd", "S", "S", "S", "S", "Pd", "Pd", "S", "S", "S", "S", "Pd", "Pd", "S", "S", "S", "S", "Pd", "Pd", "S", "S", "Co", "Co", "Co", "Co", "Co", "Co", "Co", "Co", "Co", "Co", "Co", "Co", "Co", "Co", "Co", "Co", "Co", "Co", "Co", "Co", "Co", "Co", "Co", "Co", "Co", "Co", "Co", "Co", "Co", "Co", "Co", "Co", "Co", "Co", "Co", "Co", "Co", "Co", "Co", "Co", "Co", "Co", "Co", "Co", "Co", "Co", "Co", "Co", "Co", "Co", "Co", "Co", "Co", "Co", "Co", "Co", "Co", "Co", "Co", "Co", "Co", "Co", "Co", "Co", "Co", "Co", "Co", "Co", "Co", "Co", "Co", "Co", "Co", "Co", "Co", "Co", "Co", "Co", "Co", "Co", "Co", "Co", "Co", "Co", "Co", "Co", "Co", "Co", "Co", "Co", "Co", "Co", "Co", "Co", "Co", "Co", "Co", "Co", "Co", "Co", "Co", "Co", "Co", "Co", "Co", "Co", "Co", "Co", "Co", "Co", "Co", "Co", "Co", "Co", "Co"], "positions_A": [[8.406, 10.043, 18.236], [9.915, 12.775, 18.641], [10.532, 10.766, 17.694], [13.311, 13.51, 17.123], [11.12, 14.26, 16.561], [12.519, 11.31, 16.573], [8.614, 15.571, 18.224], [10.138, 18.429, 18.286], [10.632, 16.381, 17.291], [13.502, 19.094, 17.646], [11.304, 19.741, 17.109], [12.866, 17.134, 16.595], [14.28, 9.956, 18.683], [15.325, 12.73, 18.011], [15.99, 10.647, 17.291], [18.821, 13.47, 17.511], [16.691, 13.983, 16.697], [18.269, 11.313, 16.767], [13.899, 15.54, 18.042], [15.58, 18.278, 18.256], [16.025, 16.192, 17.364], [18.856, 18.979, 17.396], [16.602, 19.51, 16.646], [18.233, 16.802, 16.948], [-0.006, -0.146, 14.892], [1.877, 1.318, 14.704], [1.469, 3.687, 14.764], [0.889, 6.08, 14.776], [0.422, 8.506, 14.849], [4.236, 0.326, 14.752], [3.743, 2.757, 14.731], [3.288, 5.175, 14.978], [2.778, 7.57, 14.79], [2.352, 9.931, 14.869], [6.046, 1.84, 14.771], [5.587, 4.242, 14.778], [5.156, 6.591, 14.817], [4.67, 8.992, 14.819], [8.45, 0.823, 14.843], [7.976, 3.216, 14.78], [7.542, 5.616, 14.795], [7.056, 8.044, 14.8], [6.547, 10.484, 14.822], [10.288, 2.219, 14.78], [9.869, 4.63, 14.764], [9.39, 7.054, 14.771], [8.919, 9.466, 14.747], [0.47, 1.281, 12.824], [2.351, 2.723, 12.824], [1.881, 5.126, 12.824], [1.41, 7.528, 12.824], [0.94, 9.931, 12.824], [4.702, 1.762, 12.824], [4.232, 4.165, 12.824], [3.761, 6.567, 12.824], [3.291, 8.97, 12.824], [2.821, 0.32, 12.824], [6.582, 3.204, 12.824], [6.112, 5.606, 12.824], [5.642, 8.009, 12.824], [5.172, 10.412, 12.824], [8.933, 2.242, 12.824], [8.463, 4.645, 12.824], [7.993, 7.048, 12.824], [7.523, 9.45, 12.824], [7.053, 0.801, 12.824], [10.814, 3.684, 12.824], [10.344, 6.087, 12.824], [9.874, 8.489, 12.824], [9.404, 10.892, 12.824], [0.0, 0.0, 10.823], [1.881, 1.442, 10.823], [1.41, 3.844, 10.823], [0.94, 6.247, 10.823], [0.47, 8.65, 10.823], [4.232, 0.48, 10.823], [3.761, 2.883, 10.823], [3.291, 5.286, 10.823], [2.821, 7.688, 10.823], [2.351, 10.091, 10.823], [6.112, 1.922, 10.823], [5.642, 4.325, 10.823], [5.172, 6.727, 10.823], [4.702, 9.13, 10.823], [8.463, 0.961, 10.823], [7.993, 3.364, 10.823], [7.523, 5.766, 10.823], [7.053, 8.169, 10.823], [6.582, 10.572, 10.823], [10.344, 2.403, 10.823], [9.874, 4.805, 10.823], [9.404, 7.208, 10.823], [8.933, 9.611, 10.823], [0.47, 1.281, 8.778], [2.351, 2.723, 8.778], [1.881, 5.126, 8.778], [1.41, 7.528, 8.778], [0.94, 9.931, 8.778], [4.702, 1.762, 8.778], [4.232, 4.165, 8.778], [3.761, 6.567, 8.778], [3.291, 8.97, 8.778], [2.821, 0.32, 8.778], [6.582, 3.204, 8.778], [6.112, 5.606, 8.778], [5.642, 8.009, 8.778], [5.172, 10.412, 8.778], [8.933, 2.242, 8.778], [8.463, 4.645, 8.778], [7.993, 7.048, 8.778], [7.523, 9.45, 8.778], [7.053, 0.801, 8.778], [10.814, 3.684, 8.778], [10.344, 6.087, 8.778], [9.874, 8.489, 8.778], [9.404, 10.892, 8.778], [0.0, 0.0, 6.836], [1.881, 1.442, 6.836], [1.41, 3.844, 6.836], [0.94, 6.247, 6.836], [0.47, 8.65, 6.836], [4.232, 0.48, 6.836], [3.761, 2.883, 6.836], [3.291, 5.286, 6.836], [2.821, 7.688, 6.836], [2.351, 10.091, 6.836], [6.112, 1.922, 6.836], [5.642, 4.325, 6.836], [5.172, 6.727, 6.836], [4.702, 9.13, 6.836], [8.463, 0.961, 6.836], [7.993, 3.364, 6.836], [7.523, 5.766, 6.836], [7.053, 8.169, 6.836], [6.582, 10.572, 6.836], [10.344, 2.403, 6.836], [9.874, 4.805, 6.836], [9.404, 7.208, 6.836], [8.933, 9.611, 6.836]]}}, {"contact_thickness": "6 planes", "contact_strains": [0.035, -0.0449], "area_A2": 119.52, "weight": 0.5, "values": {"electron_barrier_eV": 0.711, "hole_barrier_eV": 1.526, "work_function_of_slab_underside_eV": 5.118, "vacuum_level_change_on_adding_sheet_eV": 0.174, "rigid_work_of_separation_J_per_m2": 2.19, "spacing_between_outer_planes_A": 1.95}, "largest_force_eV_per_A": 0.029, "structure_from_learned_potential": {"cell_A": [[10.814, 0.0, 0.0], [0.0, 11.052, 0.0], [0.0, 0.0, 27.394]], "symbols": ["S", "S", "Pd", "Pd", "S", "S", "S", "S", "Pd", "Pd", "S", "S", "S", "S", "Pd", "Pd", "S", "S", "S", "S", "Pd", "Pd", "S", "S", "Co", "Co", "Co", "Co", "Co", "Co", "Co", "Co", "Co", "Co", "Co", "Co", "Co", "Co", "Co", "Co", "Co", "Co", "Co", "Co", "Co", "Co", "Co", "Co", "Co", "Co", "Co", "Co", "Co", "Co", "Co", "Co", "Co", "Co", "Co", "Co", "Co", "Co", "Co", "Co", "Co", "Co", "Co", "Co", "Co", "Co", "Co", "Co", "Co", "Co", "Co", "Co", "Co", "Co", "Co", "Co", "Co", "Co", "Co", "Co", "Co", "Co", "Co", "Co", "Co", "Co", "Co", "Co", "Co", "Co", "Co", "Co", "Co", "Co", "Co", "Co", "Co", "Co", "Co", "Co", "Co", "Co", "Co", "Co", "Co", "Co", "Co", "Co", "Co", "Co", "Co", "Co", "Co", "Co", "Co", "Co", "Co", "Co", "Co", "Co", "Co", "Co", "Co", "Co", "Co", "Co", "Co", "Co", "Co", "Co", "Co", "Co", "Co", "Co", "Co", "Co", "Co", "Co", "Co", "Co", "Co", "Co", "Co", "Co", "Co", "Co", "Co", "Co", "Co", "Co", "Co", "Co", "Co", "Co", "Co", "Co", "Co", "Co"], "positions_A": [[6.904, 7.194, 20.087], [8.497, 10.014, 20.154], [8.95, 7.925, 19.296], [11.8, 10.757, 19.125], [9.512, 11.148, 18.273], [11.148, 8.581, 18.738], [7.177, 12.795, 20.394], [8.393, 15.51, 19.749], [8.893, 13.412, 18.96], [11.818, 16.3, 19.175], [9.638, 16.863, 18.431], [11.246, 14.135, 18.435], [12.404, 7.358, 19.917], [13.923, 10.175, 19.952], [14.472, 8.106, 19.04], [17.288, 10.816, 19.449], [15.127, 11.493, 18.838], [16.754, 8.868, 18.301], [12.174, 12.866, 19.946], [13.761, 15.619, 20.237], [14.31, 13.569, 19.388], [17.151, 16.285, 19.014], [15.02, 17.043, 18.367], [16.293, 14.126, 18.31], [0.072, -0.034, 16.612], [1.937, 1.371, 16.605], [1.467, 3.763, 16.683], [0.967, 6.176, 16.601], [0.512, 8.568, 16.659], [4.195, 0.408, 16.719], [3.793, 2.832, 16.703], [3.268, 5.244, 16.643], [2.794, 7.632, 16.585], [2.354, 10.031, 16.603], [6.131, 1.86, 16.67], [5.671, 4.292, 16.589], [5.218, 6.656, 16.608], [4.658, 9.072, 16.625], [8.417, 0.948, 16.65], [7.999, 3.309, 16.598], [7.525, 5.721, 16.596], [7.069, 8.129, 16.663], [6.568, 10.504, 16.682], [10.343, 2.364, 16.659], [9.837, 4.775, 16.609], [9.37, 7.167, 16.677], [8.954, 9.604, 16.713], [0.47, 1.281, 14.716], [2.351, 2.723, 14.716], [1.881, 5.126, 14.716], [1.41, 7.528, 14.716], [0.94, 9.931, 14.716], [4.702, 1.762, 14.716], [4.232, 4.165, 14.716], [3.761, 6.567, 14.716], [3.291, 8.97, 14.716], [2.821, 0.32, 14.716], [6.582, 3.204, 14.716], [6.112, 5.606, 14.716], [5.642, 8.009, 14.716], [5.172, 10.412, 14.716], [8.933, 2.242, 14.716], [8.463, 4.645, 14.716], [7.993, 7.048, 14.716], [7.523, 9.45, 14.716], [7.053, 0.801, 14.716], [10.814, 3.684, 14.716], [10.344, 6.087, 14.716], [9.874, 8.489, 14.716], [9.404, 10.892, 14.716], [0.0, 0.0, 12.776], [1.881, 1.442, 12.776], [1.41, 3.844, 12.776], [0.94, 6.247, 12.776], [0.47, 8.65, 12.776], [4.232, 0.48, 12.776], [3.761, 2.883, 12.776], [3.291, 5.286, 12.776], [2.821, 7.688, 12.776], [2.351, 10.091, 12.776], [6.112, 1.922, 12.776], [5.642, 4.325, 12.776], [5.172, 6.727, 12.776], [4.702, 9.13, 12.776], [8.463, 0.961, 12.776], [7.993, 3.364, 12.776], [7.523, 5.766, 12.776], [7.053, 8.169, 12.776], [6.582, 10.572, 12.776], [10.344, 2.403, 12.776], [9.874, 4.805, 12.776], [9.404, 7.208, 12.776], [8.933, 9.611, 12.776], [0.47, 1.281, 10.838], [2.351, 2.723, 10.838], [1.881, 5.126, 10.838], [1.41, 7.528, 10.838], [0.94, 9.931, 10.838], [4.702, 1.762, 10.838], [4.232, 4.165, 10.838], [3.761, 6.567, 10.838], [3.291, 8.97, 10.838], [2.821, 0.32, 10.838], [6.582, 3.204, 10.838], [6.112, 5.606, 10.838], [5.642, 8.009, 10.838], [5.172, 10.412, 10.838], [8.933, 2.242, 10.838], [8.463, 4.645, 10.838], [7.993, 7.048, 10.838], [7.523, 9.45, 10.838], [7.053, 0.801, 10.838], [10.814, 3.684, 10.838], [10.344, 6.087, 10.838], [9.874, 8.489, 10.838], [9.404, 10.892, 10.838], [0.0, 0.0, 8.891], [1.881, 1.442, 8.891], [1.41, 3.844, 8.891], [0.94, 6.247, 8.891], [0.47, 8.65, 8.891], [4.232, 0.48, 8.891], [3.761, 2.883, 8.891], [3.291, 5.286, 8.891], [2.821, 7.688, 8.891], [2.351, 10.091, 8.891], [6.112, 1.922, 8.891], [5.642, 4.325, 8.891], [5.172, 6.727, 8.891], [4.702, 9.13, 8.891], [8.463, 0.961, 8.891], [7.993, 3.364, 8.891], [7.523, 5.766, 8.891], [7.053, 8.169, 8.891], [6.582, 10.572, 8.891], [10.344, 2.403, 8.891], [9.874, 4.805, 8.891], [9.404, 7.208, 8.891], [8.933, 9.611, 8.891], [0.47, 1.281, 7.0], [2.351, 2.723, 7.0], [1.881, 5.126, 7.0], [1.41, 7.528, 7.0], [0.94, 9.931, 7.0], [4.702, 1.762, 7.0], [4.232, 4.165, 7.0], [3.761, 6.567, 7.0], [3.291, 8.97, 7.0], [2.821, 0.32, 7.0], [6.582, 3.204, 7.0], [6.112, 5.606, 7.0], [5.642, 8.009, 7.0], [5.172, 10.412, 7.0], [8.933, 2.242, 7.0], [8.463, 4.645, 7.0], [7.993, 7.048, 7.0], [7.523, 9.45, 7.0], [7.053, 0.801, 7.0], [10.814, 3.684, 7.0], [10.344, 6.087, 7.0], [9.874, 8.489, 7.0], [9.404, 10.892, 7.0]]}, "structure_after_dft": {"cell_A": [[10.814, 0.0, 0.0], [0.0, 11.052, 0.0], [0.0, 0.0, 27.394]], "symbols": ["S", "S", "Pd", "Pd", "S", "S", "S", "S", "Pd", "Pd", "S", "S", "S", "S", "Pd", "Pd", "S", "S", "S", "S", "Pd", "Pd", "S", "S", "Co", "Co", "Co", "Co", "Co", "Co", "Co", "Co", "Co", "Co", "Co", "Co", "Co", "Co", "Co", "Co", "Co", "Co", "Co", "Co", "Co", "Co", "Co", "Co", "Co", "Co", "Co", "Co", "Co", "Co", "Co", "Co", "Co", "Co", "Co", "Co", "Co", "Co", "Co", "Co", "Co", "Co", "Co", "Co", "Co", "Co", "Co", "Co", "Co", "Co", "Co", "Co", "Co", "Co", "Co", "Co", "Co", "Co", "Co", "Co", "Co", "Co", "Co", "Co", "Co", "Co", "Co", "Co", "Co", "Co", "Co", "Co", "Co", "Co", "Co", "Co", "Co", "Co", "Co", "Co", "Co", "Co", "Co", "Co", "Co", "Co", "Co", "Co", "Co", "Co", "Co", "Co", "Co", "Co", "Co", "Co", "Co", "Co", "Co", "Co", "Co", "Co", "Co", "Co", "Co", "Co", "Co", "Co", "Co", "Co", "Co", "Co", "Co", "Co", "Co", "Co", "Co", "Co", "Co", "Co", "Co", "Co", "Co", "Co", "Co", "Co", "Co", "Co", "Co", "Co", "Co", "Co", "Co", "Co", "Co", "Co", "Co", "Co"], "positions_A": [[6.945, 7.271, 20.201], [8.541, 10.097, 20.215], [8.996, 7.996, 19.382], [11.826, 10.816, 19.356], [9.561, 11.324, 18.621], [11.196, 8.64, 18.927], [7.272, 12.838, 20.672], [8.326, 15.59, 20.002], [8.963, 13.52, 19.249], [11.809, 16.368, 19.47], [9.666, 16.869, 18.69], [11.247, 14.212, 18.719], [12.418, 7.42, 20.181], [13.932, 10.265, 20.219], [14.451, 8.205, 19.264], [17.288, 10.928, 19.614], [15.102, 11.586, 19.073], [16.687, 8.957, 18.535], [12.198, 12.935, 20.185], [13.764, 15.702, 20.539], [14.335, 13.664, 19.647], [17.129, 16.372, 19.151], [14.954, 17.124, 18.6], [16.322, 14.189, 18.546], [0.02, -0.086, 16.768], [1.886, 1.358, 16.729], [1.432, 3.754, 16.797], [0.949, 6.151, 16.743], [0.498, 8.543, 16.766], [4.201, 0.389, 16.802], [3.782, 2.804, 16.821], [3.261, 5.202, 16.759], [2.828, 7.602, 16.731], [2.34, 10.006, 16.739], [6.127, 1.838, 16.802], [5.648, 4.261, 16.694], [5.221, 6.625, 16.75], [4.663, 9.035, 16.741], [8.443, 0.875, 16.79], [8.015, 3.267, 16.731], [7.514, 5.691, 16.727], [7.044, 8.114, 16.834], [6.554, 10.508, 16.782], [10.331, 2.353, 16.788], [9.831, 4.766, 16.75], [9.361, 7.162, 16.756], [8.933, 9.514, 16.778], [0.47, 1.281, 14.82], [2.351, 2.723, 14.82], [1.881, 5.126, 14.82], [1.41, 7.528, 14.82], [0.94, 9.931, 14.82], [4.702, 1.762, 14.82], [4.232, 4.165, 14.82], [3.761, 6.567, 14.82], [3.291, 8.97, 14.82], [2.821, 0.32, 14.82], [6.582, 3.204, 14.82], [6.112, 5.606, 14.82], [5.642, 8.009, 14.82], [5.172, 10.412, 14.82], [8.933, 2.242, 14.82], [8.463, 4.645, 14.82], [7.993, 7.048, 14.82], [7.523, 9.45, 14.82], [7.053, 0.801, 14.82], [10.814, 3.684, 14.82], [10.344, 6.087, 14.82], [9.874, 8.489, 14.82], [9.404, 10.892, 14.82], [0.0, 0.0, 12.758], [1.881, 1.442, 12.758], [1.41, 3.844, 12.758], [0.94, 6.247, 12.758], [0.47, 8.65, 12.758], [4.232, 0.48, 12.758], [3.761, 2.883, 12.758], [3.291, 5.286, 12.758], [2.821, 7.688, 12.758], [2.351, 10.091, 12.758], [6.112, 1.922, 12.758], [5.642, 4.325, 12.758], [5.172, 6.727, 12.758], [4.702, 9.13, 12.758], [8.463, 0.961, 12.758], [7.993, 3.364, 12.758], [7.523, 5.766, 12.758], [7.053, 8.169, 12.758], [6.582, 10.572, 12.758], [10.344, 2.403, 12.758], [9.874, 4.805, 12.758], [9.404, 7.208, 12.758], [8.933, 9.611, 12.758], [0.47, 1.281, 10.792], [2.351, 2.723, 10.792], [1.881, 5.126, 10.792], [1.41, 7.528, 10.792], [0.94, 9.931, 10.792], [4.702, 1.762, 10.792], [4.232, 4.165, 10.792], [3.761, 6.567, 10.792], [3.291, 8.97, 10.792], [2.821, 0.32, 10.792], [6.582, 3.204, 10.792], [6.112, 5.606, 10.792], [5.642, 8.009, 10.792], [5.172, 10.412, 10.792], [8.933, 2.242, 10.792], [8.463, 4.645, 10.792], [7.993, 7.048, 10.792], [7.523, 9.45, 10.792], [7.053, 0.801, 10.792], [10.814, 3.684, 10.792], [10.344, 6.087, 10.792], [9.874, 8.489, 10.792], [9.404, 10.892, 10.792], [0.0, 0.0, 8.725], [1.881, 1.442, 8.725], [1.41, 3.844, 8.725], [0.94, 6.247, 8.725], [0.47, 8.65, 8.725], [4.232, 0.48, 8.725], [3.761, 2.883, 8.725], [3.291, 5.286, 8.725], [2.821, 7.688, 8.725], [2.351, 10.091, 8.725], [6.112, 1.922, 8.725], [5.642, 4.325, 8.725], [5.172, 6.727, 8.725], [4.702, 9.13, 8.725], [8.463, 0.961, 8.725], [7.993, 3.364, 8.725], [7.523, 5.766, 8.725], [7.053, 8.169, 8.725], [6.582, 10.572, 8.725], [10.344, 2.403, 8.725], [9.874, 4.805, 8.725], [9.404, 7.208, 8.725], [8.933, 9.611, 8.725], [0.47, 1.281, 6.792], [2.351, 2.723, 6.792], [1.881, 5.126, 6.792], [1.41, 7.528, 6.792], [0.94, 9.931, 6.792], [4.702, 1.762, 6.792], [4.232, 4.165, 6.792], [3.761, 6.567, 6.792], [3.291, 8.97, 6.792], [2.821, 0.32, 6.792], [6.582, 3.204, 6.792], [6.112, 5.606, 6.792], [5.642, 8.009, 6.792], [5.172, 10.412, 6.792], [8.933, 2.242, 6.792], [8.463, 4.645, 6.792], [7.993, 7.048, 6.792], [7.523, 9.45, 6.792], [7.053, 0.801, 6.792], [10.814, 3.684, 6.792], [10.344, 6.087, 6.792], [9.874, 8.489, 6.792], [9.404, 10.892, 6.792]]}}], "notes_on_the_results": {"notes": ["in the first cell, the atoms of the sheet's lowest plane lie from 1.76 to 2.31 Å over the contact's top plane, and the barriers are means over places that differ by up to 0.21 eV", "in the second cell, the atoms of the sheet's lowest plane lie from 1.77 to 2.31 Å over the contact's top plane, and the barriers are means over places that differ by up to 0.21 eV", "a bond in the sheet has changed by over 10%, so the barriers only say where the free sheet's edges would lie"]}, "run_times": ["starting structure from the learned potential PET-MAD, 2 runs (139 to 162 atoms): 120 to 128 s each on 16 vCPUs (AMD EPYC).", "r²SCAN+rVV10 relaxation in our DFT code, 2 runs (139 to 162 atoms): 4,869 to 5,458 s each on 60 vCPUs (AMD EPYC).", "r²SCAN+rVV10 single point in our DFT code, 2 runs (139 to 162 atoms): 3,088 to 7,260 s each on 60 vCPUs (AMD EPYC).", "r²SCAN+rVV10 single points on the whole and its two parts in our DFT code, 2 runs (139 to 162 atoms): 2,790 to 3,125 s each on 60 vCPUs (AMD EPYC)."]}